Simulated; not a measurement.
{"formula": "Mo2Pd3", "space_group": "I4/mmm", "property": "optical response and colour of a metal", "method": {"name": "r²SCAN", "program": "dft", "known_error": "In our tests on 21 metals, its reflectance near 633 nm missed the measured one by 4 percentage points in the median, but by 19 to 28 in copper, TiN and AuAl₂, and in an earlier test by 38 in VN."}, "notes": ["The spectrum is that of independent particles, without local fields or spin–orbit coupling. The free electrons' damping isn't calculated, but taken as 0.1 eV. The transitions between bands are smeared by 0.1 eV, and their lifetimes, which would smooth peaks and dips, are left out.", "A reflectance is a flat surface's at normal incidence, and the colour is that of its mirror reflection in daylight. They and ε are means over polarisations. The film is free-standing and has that mean ε, and the sunlight is AM1.5G. The sphere is far smaller than the wavelength, and a value for a range is a mean over photon energy. The dip is the lowest clear local minimum from 390 to 750 nm, and its place is only rough.", "These are the figures of the magnetic order that is given, and can change much with that order. The plasma energy and colour can be far off if the moments are false.", "The lowest plasmon is taken as the first energy at which ε₁ rises through zero with an ε₂ under 2, or under 5 if that zero is sharp. The strongest peak of energy loss can lie far higher. Over 8 eV ε₁ often grazes zero, so the plasmon can be many eV wide, and another zero could have counted. Its energy hasn't been tested against measurement."], "caution": "The crystal's structure or ground state is in some doubt; see the notes after the results.", "structure": {"cell": {"a": 2.733, "c": 20.028}, "sites": [["Mo", "4e", 0, 0, 0.3987], ["Pd", "2a", 0, 0, 0], ["Pd", "4e", 0, 0, 0.1978]], "relaxed_in": "r²SCAN", "starting_structure": "a calculated one from the Alexandria database"}, "values": {"unscreened_plasma_energy_of_free_electrons_eV": 4.95, "least_unscreened_plasma_energy_over_polarisations_eV": 4.67, "polarisation_of_plasmon_and_onset": "none, as they are those of the mean ε", "lowest_plasmon_eV": 9.18, "interband_onset_eV": null, "reflectance_percent": {"450 nm": 58, "550 nm": 64, "633 nm": 67, "650 nm": 68}, "permittivity_at_633_nm": {"ε1": -12, "ε2": 26}, "dip_in_reflectance": {"wavelength_nm": 430, "reflectance_percent": 57}, "interband_ε2": {"0.5 eV": 137, "0.75 eV": 85, "1 eV": 59, "1.25 eV": 48, "1.5 eV": 42, "2 eV": 26, "3 eV": 20, "5 eV": 8.7}, "plasmonic_quality_−ε1/ε2_at_633_nm": 0.45, "colour_CIELAB": {"L*": 84, "a*": 0, "b*": 5, "C*": 5}, "sunlight_absorbed_by_an_opaque_piece_percent": 30, "daylight_through_a_10_nm_film_percent": 16, "width_of_hyperbolic_range_eV": 0.0, "absorption_of_a_small_sphere_in_water_um2_per_um3": {"400 to 700 nm": 11, "700 to 1350 nm": 2.8}, "mean_interband_ε2_from_800_to_2500_nm": 69}, "ground_state": {"method": "r²SCAN", "program": "dft", "energy_above_hull_meV_per_atom": 55, "magnetic_order": "antiferromagnetic", "kind_of_order_is_decided_in_this_method": false}, "notes_on_the_results": {"notes": ["The free electrons' plasma energy is 4.95 eV (5.1 across c and 4.7 along c). With the transitions between bands, the lowest plasmon lies at 9.18 eV, where the mean ε₁ rises through zero and ε₂, with the free electrons' part, is 1.7.", "The mean ε₂ of the transitions between bands is already over 1 at 0.3 eV, the lowest energy that is looked at, so no onset is given. A clear window, in which it stays under 1 just above the plasmon, is looked for only where the plasmon lies under 5 eV.", "The absorption of a small sphere of it in water has no strong, clear peak between 0.5 and 5 eV, but rises to 55 μm² per μm³ by 5 eV. The sphere's plasmon needs ε₁ near −3.5 and a small ε₂.", "From 2.69 eV to 3.42 eV, ε₁ is negative for one polarisation and positive for another. But to count as hyperbolic it has to be larger in size than ε₂ in both, and no such range is 0.05 eV wide. Within that stretch it comes nearest at 3.00 eV, where ε is −8.2 + 21i across c and 4.0 + 19i along c.", "The remaining notes are on the crystal's structure and ground state.", "The magnetic order is undecided, since the lowest states are too close to rank with confidence. DFT often gives a metal weak moments that the real one lacks, so this one's may not be real."]}, "run_times": {"this_property": ["r²SCAN single point with independent-particle optics (10 atoms, 800 k-points, 180 bands, k·p interpolation between the k-points, spin-polarised): 3.3 min on 16 vCPUs (AMD EPYC)."]}}